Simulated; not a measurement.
{"series": "Ions by the loss of Cl from ZrCl(OH)ₙ, in the gas", "what_changes": "the number of OH ligands, n", "about": "These values are gathered from the members' own records, and the series may have further members that aren't given here. A pair of members is compared in the methods that have both. The methods disagree on it if two put it in opposite orders, each by more than any stated margin, and it's otherwise too close to tell if one is within that margin. Signs are counted likewise. A percentage is null where the mean size is within the margin. Agreement between methods doesn't show that they're right.", "quantities": [{"quantity": "the threshold at 0 K of dissociative attachment, with the electron on what is lost, in eV", "methods_and_checks": ["A threshold is the least energy that an electron has to bring for the parts at rest, with no barrier or resonance calculated, and a negative one means that the step gives out energy. Single points in PySCF, in a triple-zeta basis with diffuse functions (quadruple zeta for CCSD(T)), on ωB97X-D3(BJ) structures, with a shared spin–orbit shift and, unless the value is vertical, zero-point energy. A member may never have been made. Each ion has the lowest form that any start reached. Other isomers weren't searched for, and may lie lower. Thresholds of attachment aren't checked against measurements."], "members": [{"member": "e⁻ + ZrCl → Zr + Cl⁻", "note": "The doublet of ZrCl lies too close to its quartet to be sure of its spin. One determinant may give only part of the spin–orbit lowering of the free Zr, so thresholds that produce it may be too high.", "ωB97M-V": 1.05, "PBE0-D3(BJ)": 1.49, "r²SCAN-D4": 1.52, "B2GP-PLYP-D3(BJ)": 1.11, "CCSD(T)": 0.96}, {"member": "e⁻ + ZrCl(OH) → Zr(OH) + Cl⁻", "note": "The singlet of ZrCl(OH) lies too close to its triplet to be sure of its spin. In the reference determinant of B2GP-PLYP-D3(BJ), Zr(OH) is a mixture of spins (⟨S²⟩ is 0.98, against 0.75 for a pure doublet), which makes B2GP-PLYP-D3(BJ) less sure.", "ωB97M-V": 1.53, "PBE0-D3(BJ)": 1.85, "r²SCAN-D4": 1.85, "B2GP-PLYP-D3(BJ)": 1.73, "CCSD(T)": 1.51}, {"member": "e⁻ + ZrCl(OH)2 → Zr(OH)2 + Cl⁻", "note": "The methods disagree on the spin of Zr(OH)2: the singlet is lower in ωB97M-V, by up to 0.05 eV. The relaxed Zr(OH)2 is taken as the triplet in every method.", "ωB97M-V": 1.93, "PBE0-D3(BJ)": 1.88, "r²SCAN-D4": 1.89, "B2GP-PLYP-D3(BJ)": 1.98, "CCSD(T)": 1.96}, {"member": "e⁻ + ZrCl(OH)3 → Zr(OH)3 + Cl⁻", "ωB97M-V": 1.57, "PBE0-D3(BJ)": 1.57, "r²SCAN-D4": 1.57, "B2GP-PLYP-D3(BJ)": 1.65, "CCSD(T)": 1.6}], "agreement": {"margin": 0.05, "all methods": {"on_each_member's_sign": {"agree": 4, "disagree": 0}, "on_each_pair's_order": {"agree": 3, "disagree": 1, "too_close_to_tell": 2}}, "PBE0-D3(BJ) against ωB97M-V": {"on_each_member's_sign": {"agree": 4, "disagree": 0}, "on_each_pair's_order": {"agree": 4, "disagree": 0, "too_close_to_tell": 2}, "mean_difference": 0.177, "mean_absolute_difference_as_percent_of_the_mean_size": 13.3, "mean_absolute_difference_in_changes_between_members_as_percent_of_their_mean_size": 66.8}, "r²SCAN-D4 against ωB97M-V": {"on_each_member's_sign": {"agree": 4, "disagree": 0}, "on_each_pair's_order": {"agree": 3, "disagree": 0, "too_close_to_tell": 3}, "mean_difference": 0.188, "mean_absolute_difference_as_percent_of_the_mean_size": 13.7, "mean_absolute_difference_in_changes_between_members_as_percent_of_their_mean_size": 69.0}, "B2GP-PLYP-D3(BJ) against ωB97M-V": {"on_each_member's_sign": {"agree": 4, "disagree": 0}, "on_each_pair's_order": {"agree": 5, "disagree": 0, "too_close_to_tell": 1}, "mean_difference": 0.0975, "mean_absolute_difference_as_percent_of_the_mean_size": 6.4, "mean_absolute_difference_in_changes_between_members_as_percent_of_their_mean_size": 17.5}, "CCSD(T) against ωB97M-V": {"on_each_member's_sign": {"agree": 4, "disagree": 0}, "on_each_pair's_order": {"agree": 5, "disagree": 0, "too_close_to_tell": 1}, "mean_difference": -0.0125, "mean_absolute_difference_as_percent_of_the_mean_size": 2.8, "mean_absolute_difference_in_changes_between_members_as_percent_of_their_mean_size": 15.3}}}, {"quantity": "the threshold at 0 K of dissociative ionisation, in eV", "methods_and_checks": ["A threshold is the least energy that an electron has to bring for the parts at rest, with no barrier or resonance calculated, and a negative one means that the step gives out energy. Single points in PySCF, in a triple-zeta basis with diffuse functions (quadruple zeta for CCSD(T)), on ωB97X-D3(BJ) structures, with a shared spin–orbit shift and, unless the value is vertical, zero-point energy. A member may never have been made. Each ion has the lowest form that any start reached. Other isomers weren't searched for, and may lie lower. The check that follows covers only the members that are marked as within it. On 16 measured thresholds of dissociative ionisation (of halomethanes, three hydrides and three carbonyls), ωB97M-V is off by a mean of 0.25 eV (2.1%), which passes the limit of 3% that was set beforehand, as do its trends."], "members": [{"member": "e⁻ + ZrCl → Zr⁺ + Cl + 2 e⁻", "note": "The doublet of ZrCl lies too close to its quartet to be sure of its spin. One determinant may give only part of the spin–orbit lowering of the free Zr⁺, so thresholds that produce it may be too high.", "ωB97M-V": 11.2, "PBE0-D3(BJ)": 11.33, "r²SCAN-D4": 11.45, "B2GP-PLYP-D3(BJ)": 11.14, "CCSD(T)": 11.11}, {"member": "e⁻ + ZrCl(OH) → Zr(OH)⁺ + Cl + 2 e⁻", "note": "The singlet of ZrCl(OH) lies too close to its triplet to be sure of its spin.", "ωB97M-V": 11.33, "PBE0-D3(BJ)": 11.35, "r²SCAN-D4": 11.42, "B2GP-PLYP-D3(BJ)": 11.37, "CCSD(T)": 11.38}, {"member": "e⁻ + ZrCl(OH)2 → Zr(OH)2⁺ + Cl + 2 e⁻", "ωB97M-V": 11.56, "PBE0-D3(BJ)": 11.52, "r²SCAN-D4": 11.57, "B2GP-PLYP-D3(BJ)": 11.61, "CCSD(T)": 11.63}, {"member": "e⁻ + ZrCl(OH)3 → Zr(OH)3⁺ + Cl + 2 e⁻", "ωB97M-V": 11.48, "PBE0-D3(BJ)": 11.42, "r²SCAN-D4": 11.48, "B2GP-PLYP-D3(BJ)": 11.51, "CCSD(T)": 11.52}], "agreement": {"margin": 0.05, "all methods": {"on_each_member's_sign": {"agree": 4, "disagree": 0}, "on_each_pair's_order": {"agree": 4, "disagree": 0, "too_close_to_tell": 2}}, "PBE0-D3(BJ) against ωB97M-V": {"on_each_member's_sign": {"agree": 4, "disagree": 0}, "on_each_pair's_order": {"agree": 5, "disagree": 0, "too_close_to_tell": 1}, "mean_difference": 0.0125, "mean_absolute_difference_as_percent_of_the_mean_size": 0.5, "mean_absolute_difference_in_changes_between_members_as_percent_of_their_mean_size": 51.2}, "r²SCAN-D4 against ωB97M-V": {"on_each_member's_sign": {"agree": 4, "disagree": 0}, "on_each_pair's_order": {"agree": 4, "disagree": 0, "too_close_to_tell": 2}, "mean_difference": 0.0875, "mean_absolute_difference_as_percent_of_the_mean_size": 0.8, "mean_absolute_difference_in_changes_between_members_as_percent_of_their_mean_size": 67.5}, "B2GP-PLYP-D3(BJ) against ωB97M-V": {"on_each_member's_sign": {"agree": 4, "disagree": 0}, "on_each_pair's_order": {"agree": 6, "disagree": 0}, "mean_difference": 0.015, "mean_absolute_difference_as_percent_of_the_mean_size": 0.4, "mean_absolute_difference_in_changes_between_members_as_percent_of_their_mean_size": 27.6}, "CCSD(T) against ωB97M-V": {"on_each_member's_sign": {"agree": 4, "disagree": 0}, "on_each_pair's_order": {"agree": 6, "disagree": 0}, "mean_difference": 0.0175, "mean_absolute_difference_as_percent_of_the_mean_size": 0.5, "mean_absolute_difference_in_changes_between_members_as_percent_of_their_mean_size": 39.8}}}, {"quantity": "the threshold at 0 K of dissociative attachment, with the electron on what remains, in eV", "methods_and_checks": ["A threshold is the least energy that an electron has to bring for the parts at rest, with no barrier or resonance calculated, and a negative one means that the step gives out energy. Single points in PySCF, in a triple-zeta basis with diffuse functions (quadruple zeta for CCSD(T)), on ωB97X-D3(BJ) structures, with a shared spin–orbit shift and, unless the value is vertical, zero-point energy. A member may never have been made. Each ion has the lowest form that any start reached. Other isomers weren't searched for, and may lie lower. Thresholds of attachment aren't checked against measurements."], "members": [{"member": "e⁻ + ZrCl → Zr⁻ + Cl", "note": "The doublet of ZrCl lies too close to its quartet to be sure of its spin. One determinant may give only part of the spin–orbit lowering of the free Zr⁻, so thresholds that produce it may be too high.", "ωB97M-V": 4.35, "PBE0-D3(BJ)": 4.4, "r²SCAN-D4": 4.42, "B2GP-PLYP-D3(BJ)": 4.43, "CCSD(T)": 4.17}, {"member": "e⁻ + ZrCl(OH) → Zr(OH)⁻ + Cl", "note": "The singlet of ZrCl(OH) lies too close to its triplet to be sure of its spin. In the reference determinant of B2GP-PLYP-D3(BJ), Zr(OH)⁻ is a mixture of spins (⟨S²⟩ is 2.21, against 2.00 for a pure triplet), which makes B2GP-PLYP-D3(BJ) less sure.", "ωB97M-V": 4.69, "PBE0-D3(BJ)": 4.73, "r²SCAN-D4": 4.81, "B2GP-PLYP-D3(BJ)": 4.87, "CCSD(T)": 4.6}, {"member": "e⁻ + ZrCl(OH)2 → Zr(OH)2⁻ + Cl", "ωB97M-V": 4.86, "PBE0-D3(BJ)": 4.96, "r²SCAN-D4": 5.05, "B2GP-PLYP-D3(BJ)": 4.91, "CCSD(T)": 4.75}, {"member": "e⁻ + ZrCl(OH)3 → Zr(OH)3⁻ + Cl", "ωB97M-V": 4.93, "PBE0-D3(BJ)": 4.88, "r²SCAN-D4": 4.97, "B2GP-PLYP-D3(BJ)": 4.88, "CCSD(T)": 4.75}], "agreement": {"margin": 0.05, "all methods": {"on_each_member's_sign": {"agree": 4, "disagree": 0}, "on_each_pair's_order": {"agree": 3, "disagree": 1, "too_close_to_tell": 2}}, "PBE0-D3(BJ) against ωB97M-V": {"on_each_member's_sign": {"agree": 4, "disagree": 0}, "on_each_pair's_order": {"agree": 5, "disagree": 1}, "mean_difference": 0.035, "mean_absolute_difference_as_percent_of_the_mean_size": 1.3, "mean_absolute_difference_in_changes_between_members_as_percent_of_their_mean_size": 24.1}, "r²SCAN-D4 against ωB97M-V": {"on_each_member's_sign": {"agree": 4, "disagree": 0}, "on_each_pair's_order": {"agree": 5, "disagree": 1}, "mean_difference": 0.105, "mean_absolute_difference_as_percent_of_the_mean_size": 2.2, "mean_absolute_difference_in_changes_between_members_as_percent_of_their_mean_size": 26.2}, "B2GP-PLYP-D3(BJ) against ωB97M-V": {"on_each_member's_sign": {"agree": 4, "disagree": 0}, "on_each_pair's_order": {"agree": 3, "disagree": 0, "too_close_to_tell": 3}, "mean_difference": 0.065, "mean_absolute_difference_as_percent_of_the_mean_size": 1.9, "mean_absolute_difference_in_changes_between_members_as_percent_of_their_mean_size": 37.7}, "CCSD(T) against ωB97M-V": {"on_each_member's_sign": {"agree": 4, "disagree": 0}, "on_each_pair's_order": {"agree": 5, "disagree": 0, "too_close_to_tell": 1}, "mean_difference": -0.14, "mean_absolute_difference_as_percent_of_the_mean_size": 3.0, "mean_absolute_difference_in_changes_between_members_as_percent_of_their_mean_size": 17.8}}}]}